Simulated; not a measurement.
{"material": "amorphous SiO₂/largely crystalline HfO₂ with an oxide layer of 75% Sc and 25% Ag", "family": "dipole layers between amorphous silica and largely crystalline hafnia", "design": {"dopant": "Sc", "codopant": "Ag", "share": 25}, "added_cations_1e14_per_cm2": {"Ag": 1.81, "Sc": 5.44}, "method": "Learned potentials made this structure. NEP89 quenched the two films, and PET-MAD relaxed them, and then, with every mass set to 25 u, melted the middle of the stack at 5000 K, held it at 3200 K for 4.5 ps, cooled it to 1400 K in 9 ps and then to 100 K, and relaxed it. r²SCAN at 500 eV (PAW, Γ point, dipole correction) then relaxed it for up to 12 steps, towards 0.12 eV/Å. Atoms tagged 0 stayed where the potentials put them, and those tagged 2 moved as one body. The undoped stacks' and crystalline oxides' values were calculated beforehand in the DFT code, with the same PAW files. A threshold shift is the vacuum step of a blank, which is the same stack with a layer of HfO₂, less this stack's.", "check_against_measurements": "This method missed its check: for six elements, differences between mean shifts were 0.32 V off, where 0.25 was allowed and predicting no change gives 0.44. That supports a large change's direction, and not its size. The other quantities are unchecked. No measured shift was compared for Ag. Measured with Sc alone, in other stacks: −0.05 V for a whole film of its oxide, with fixed charge taken out (Adachi et al., ECS Transactions 11(4), 157, 2007).", "limits": "There is no silicon channel, gate metal or fixed charge, and the layer was put at the interface by hand. The potentials have no explicit long-range electrostatics. PET-MAD's energies favour large dipoles more than r²SCAN's do, so it probably exaggerates differences between layers. The slab's free faces can set its gap. The melt's height is fixed by an assumed volume for each oxide, which the added thickness mostly repeats.", "note": "This is one small glass. Its step scatters from glass to glass by 0.6 to 1.2 V, depending on the layer, so only the mean of many is a prediction. A state's shares are as the DFT code divides it among the atoms, and another division would give other shares.", "zero_of_the_shifts": "The blank only adds HfO₂ to HfO₂, which should shift nothing, yet its vacuum step lies 0.26 ± 0.05 V from that of the stack with no layer, for an unknown cause. So the zero of these shifts is unsure by about that much, and those from the blank were mostly more negative than the measured ones.", "threshold_shift_of_all_cells_V": {"mean": -0.388, "standard_error": 0.074, "cells": 125, "mean_from_the_stack_with_no_layer": -0.122}, "r2SCAN": {"vacuum_step_hafnia_less_silica_eV": -2.409, "slab_gap_eV": 2.986, "highest_filled_state_shares": {"O": 0.42, "Si": 0.01, "Hf": 0.01, "Ag": 0.54, "Sc": 0.02}, "lowest_empty_state_shares": {"O": 0.39, "Si": 0.0, "Hf": 0.61, "Ag": 0.0, "Sc": 0.0}, "threshold_shift_V": 0.551, "largest_force_left_eV_per_angstrom": 0.339, "dopants": {"Ag": {"effective_coordination_number": 2.93, "oxygen_bond_angstrom": 2.307, "share_of_its_oxygens_on_Si": 0.33, "share_of_its_oxygens_on_Hf": 0.5}, "Sc": {"effective_coordination_number": 4.83, "oxygen_bond_angstrom": 2.068, "share_of_its_oxygens_on_Si": 0.17, "share_of_its_oxygens_on_Hf": 0.74}}, "Si_O_Si_bridges": 45, "oxygens_on_one_Si": 6, "O_O_bonds": 0}, "structure_from_the_learned_potentials": {"cell_angstrom": [10.5, 10.5, 29.0], "elements": "O O Si O Si O O O O O Si Si O O O O O O O Si O O Si O O O O O Si O O O O Si O Si O Si O O Si O O O Si O O O Si O Si Si Si Si Si O O O O O O O O O Si Si Si Si O Si O Si Hf O O O Hf Hf O O O O O O Hf Hf O O O O O O O O O O O O O O O Hf Hf O O Hf Hf O O Hf Hf O O O Hf O O Hf Hf Hf O Hf O O O O O Hf O O Hf Hf O Hf O O O O Hf Hf O O Hf Hf O Ag Ag O O O O Sc O Sc Sc Sc O O O O Sc Sc", "tags": "000100110111100000111011001101010000010101100100101111111100111110000000112212212121222121111221222222112111122221221122112121122211211112121112111111111111111111", "positions_angstrom": [[3.497, 2.172, 6.429], [4.709, 10.22, 8.756], [0.591, 2.062, 8.791], [7.505, 2.632, 9.293], [2.102, 1.363, 6.439], [1.678, 7.81, 5.331], [0.708, 1.746, 10.378], [3.333, 3.474, 11.886], [9.574, 1.588, 8.447], [8.456, 0.77, 10.8], [6.973, 4.012, 9.876], [9.507, 4.85, 11.603], [5.654, 3.848, 10.781], [1.025, 2.388, 5.774], [9.637, 4.157, 6.522], [4.038, 8.484, 5.983], [7.383, 0.137, 8.398], [5.687, 0.768, 6.589], [4.888, 7.604, 10.886], [4.345, 4.562, 11.348], [10.221, 5.845, 10.452], [10.448, 8.305, 9.064], [4.652, 1.02, 9.761], [9.598, 5.621, 13.011], [1.365, 6.654, 7.712], [8.922, 6.267, 8.143], [8.306, 7.67, 10.413], [2.339, 7.77, 9.983], [2.509, 8.99, 6.089], [8.39, 10.246, 14.734], [2.26, 10.498, 5.564], [3.406, 1.113, 10.793], [4.19, 7.248, 8.36], [8.236, 1.189, 9.266], [9.948, 6.637, 5.797], [6.011, 10.142, 7.73], [7.526, 5.428, 6.102], [3.773, 7.018, 9.875], [5.747, 3.474, 6.504], [5.902, 1.012, 10.745], [4.978, 2.168, 7.044], [10.018, 3.31, 11.95], [8.044, 4.674, 10.891], [4.911, 2.234, 8.687], [9.001, 5.64, 6.651], [6.841, 7.12, 12.608], [5.216, 6.1, 6.464], [1.629, 1.094, 7.988], [0.241, 1.844, 11.946], [0.963, 3.523, 8.151], [5.226, 7.084, 12.391], [9.489, 6.991, 9.504], [7.093, 0.621, 11.73], [3.183, 1.905, 12.223], [7.852, 8.176, 11.881], [3.613, 5.445, 10.199], [4.744, 5.549, 12.576], [1.649, 1.804, 12.764], [6.573, 4.87, 8.557], [2.074, 9.091, 7.642], [6.97, 9.518, 11.921], [7.034, 1.468, 13.062], [10.039, 0.576, 12.768], [4.011, 1.448, 13.526], [9.57, 9.841, 13.741], [6.244, 4.941, 6.95], [4.938, 7.596, 6.992], [1.471, 7.997, 8.637], [6.199, 8.6, 7.264], [1.042, 6.544, 6.113], [1.518, 5.007, 5.829], [0.704, 3.779, 6.549], [6.36, 3.983, 19.578], [4.617, 2.841, 19.664], [6.41, 6.611, 21.853], [9.91, 4.088, 21.664], [4.667, 1.352, 18.277], [8.159, 5.496, 22.146], [8.155, 9.375, 23.599], [8.182, 10.161, 19.858], [6.409, 4.086, 21.662], [8.188, 5.0, 19.933], [2.909, 6.61, 21.855], [6.358, 5.053, 17.861], [4.659, 5.496, 22.145], [1.158, 0.248, 22.131], [8.162, 6.936, 23.666], [4.348, 6.907, 16.244], [9.908, 1.367, 21.845], [1.128, 0.091, 19.95], [6.737, 7.566, 18.44], [1.185, 5.317, 19.988], [4.691, 5.349, 19.958], [4.656, 9.376, 23.603], [4.659, 6.935, 23.669], [8.551, 6.303, 15.836], [6.406, 9.339, 21.65], [4.657, 4.122, 23.615], [9.909, 6.613, 21.844], [4.657, 1.68, 23.66], [9.909, 9.342, 21.648], [6.41, 8.085, 23.236], [3.101, 1.793, 15.342], [4.698, 0.023, 19.994], [2.909, 9.336, 21.649], [4.257, 8.648, 15.182], [10.073, 4.023, 19.559], [2.894, 2.681, 17.856], [6.361, 10.485, 17.932], [1.158, 5.496, 22.144], [9.909, 8.084, 23.231], [1.16, 4.122, 23.616], [1.158, 1.679, 23.662], [2.89, 3.71, 15.133], [2.909, 8.085, 23.236], [2.908, 1.363, 21.844], [0.161, 9.002, 14.655], [4.926, 6.48, 18.163], [9.909, 2.829, 23.243], [6.408, 2.828, 23.242], [4.437, 8.079, 19.288], [1.2, 1.467, 18.293], [8.157, 4.122, 23.618], [6.999, 2.282, 18.896], [2.907, 4.086, 21.66], [5.889, 9.591, 15.292], [1.169, 7.99, 19.936], [4.657, 0.247, 22.13], [1.154, 6.935, 23.666], [6.408, 1.363, 21.847], [8.233, 1.094, 17.87], [2.921, 4.024, 19.451], [8.158, 1.68, 23.664], [2.751, 9.17, 19.448], [10.051, 5.135, 17.938], [2.88, 10.012, 15.259], [4.873, 1.607, 16.264], [1.157, 9.374, 23.602], [10.049, 9.211, 19.521], [8.158, 0.25, 22.13], [1.272, 1.268, 16.245], [9.573, 7.658, 18.405], [6.282, 9.244, 19.482], [2.908, 2.829, 23.24], [1.939, 8.395, 17.611], [8.255, 4.081, 15.745], [7.405, 8.089, 15.526], [1.285, 2.844, 19.796], [4.333, 7.949, 13.395], [9.729, 2.338, 18.488], [7.85, 1.997, 16.186], [8.279, 6.216, 17.872], [2.962, 0.209, 18.126], [10.028, 6.813, 14.518], [0.957, 6.68, 18.311], [6.685, 0.924, 14.91], [2.944, 5.507, 17.965], [9.151, 8.47, 12.841], [10.104, 10.379, 17.808], [1.102, 6.384, 15.638], [2.771, 5.449, 15.882], [1.176, 9.7, 16.241]]}, "structure_after_r2SCAN": {"cell_angstrom": [10.5, 10.5, 29.0], "elements": "O O Si O Si O O O O O Si Si O O O O O O O Si O O Si O O O O O Si O O O O Si O Si O Si O O Si O O O Si O O O Si O Si Si Si Si Si O O O O O O O O O Si Si Si Si O Si O Si Hf O O O Hf Hf O O O O O O Hf Hf O O O O O O O O O O O O O O O Hf Hf O O Hf Hf O O Hf Hf O O O Hf O O Hf Hf Hf O Hf O O O O O Hf O O Hf Hf O Hf O O O O Hf Hf O O Hf Hf O Ag Ag O O O O Sc O Sc Sc Sc O O O O Sc Sc", "tags": "000100110111100000111011001101010000010101100100101111111100111110000000112212212121222121111221222222112111122221221122112121122211211112121112111111111111111111", "positions_angstrom": [[3.497, 2.172, 6.429], [4.709, 10.22, 8.756], [0.591, 2.062, 8.791], [7.522, 2.636, 9.372], [2.102, 1.363, 6.439], [1.678, 7.81, 5.331], [0.747, 1.773, 10.362], [3.165, 3.575, 11.576], [9.574, 1.588, 8.447], [8.46, 0.651, 10.75], [6.99, 4.041, 9.895], [9.58, 4.881, 11.546], [5.677, 3.91, 10.82], [1.025, 2.388, 5.774], [9.637, 4.157, 6.522], [4.038, 8.484, 5.983], [7.383, 0.137, 8.398], [5.687, 0.768, 6.589], [4.844, 7.701, 10.962], [4.323, 4.619, 11.285], [10.279, 5.855, 10.388], [10.448, 8.305, 9.064], [4.66, 1.018, 9.747], [9.768, 5.672, 12.941], [1.365, 6.654, 7.712], [8.922, 6.267, 8.143], [8.326, 7.638, 10.453], [2.338, 7.83, 9.992], [2.509, 8.99, 6.089], [8.873, 10.327, 14.896], [2.26, 10.498, 5.564], [3.381, 1.112, 10.716], [4.19, 7.248, 8.36], [8.236, 1.189, 9.266], [9.948, 6.637, 5.797], [6.011, 10.142, 7.73], [7.526, 5.428, 6.102], [3.787, 7.117, 9.884], [5.747, 3.474, 6.504], [5.889, 1.02, 10.765], [4.978, 2.168, 7.044], [10.076, 3.352, 11.921], [8.09, 4.713, 10.886], [4.911, 2.234, 8.687], [9.001, 5.64, 6.651], [6.814, 7.125, 12.634], [5.216, 6.1, 6.464], [1.629, 1.094, 7.988], [0.329, 1.909, 11.919], [0.963, 3.523, 8.151], [5.185, 7.114, 12.444], [9.497, 6.998, 9.488], [7.109, 0.576, 11.687], [3.206, 2.032, 12.063], [7.844, 8.174, 11.899], [3.674, 5.544, 10.146], [4.677, 5.565, 12.581], [1.735, 1.856, 12.73], [6.573, 4.87, 8.557], [2.074, 9.091, 7.642], [6.921, 9.485, 11.909], [7.252, 1.424, 13.006], [10.105, 0.64, 12.663], [4.28, 1.84, 13.225], [9.775, 9.9, 13.647], [6.244, 4.941, 6.95], [4.938, 7.596, 6.992], [1.471, 7.997, 8.637], [6.199, 8.6, 7.264], [1.042, 6.544, 6.113], [1.518, 5.007, 5.829], [0.704, 3.779, 6.549], [7.132, 4.26, 19.116], [5.355, 3.191, 19.228], [7.198, 6.916, 21.379], [10.698, 4.393, 21.19], [5.465, 1.706, 17.882], [8.948, 5.8, 21.672], [8.944, 9.68, 23.125], [8.957, 10.444, 19.398], [7.198, 4.391, 21.188], [8.965, 5.299, 19.481], [3.697, 6.915, 21.381], [7.147, 5.314, 17.421], [5.447, 5.801, 21.671], [1.946, 0.553, 21.657], [8.951, 7.241, 23.192], [5.167, 7.092, 15.858], [10.697, 1.672, 21.371], [1.906, 0.372, 19.513], [7.551, 7.819, 18.132], [1.951, 5.655, 19.509], [5.453, 5.663, 19.504], [5.445, 9.68, 23.129], [5.448, 7.24, 23.194], [9.151, 6.619, 15.488], [7.195, 9.644, 21.176], [5.446, 4.427, 23.14], [10.698, 6.918, 21.37], [5.445, 1.985, 23.186], [10.698, 9.646, 21.174], [7.198, 8.39, 22.762], [3.661, 2.148, 15.11], [5.48, 0.336, 19.529], [3.697, 9.641, 21.175], [4.432, 8.946, 15.191], [10.846, 4.354, 19.099], [3.62, 2.988, 17.422], [7.135, 10.781, 17.415], [1.946, 5.801, 21.67], [10.698, 8.388, 22.756], [1.948, 4.427, 23.142], [1.947, 1.984, 23.188], [3.386, 4.035, 14.76], [3.697, 8.39, 22.762], [3.696, 1.667, 21.37], [0.584, 9.122, 14.272], [5.725, 6.741, 17.717], [10.697, 3.134, 22.769], [7.197, 3.133, 22.768], [5.22, 8.439, 18.704], [1.93, 1.788, 17.936], [8.946, 4.426, 23.144], [7.671, 2.522, 18.444], [3.696, 4.391, 21.186], [6.12, 9.781, 15.082], [2.026, 8.31, 19.219], [5.446, 0.551, 21.656], [1.942, 7.239, 23.192], [7.197, 1.668, 21.373], [9.006, 1.39, 17.401], [3.661, 4.381, 18.964], [8.947, 1.984, 23.19], [3.579, 9.522, 18.932], [10.818, 5.412, 17.459], [3.276, 10.474, 14.77], [5.548, 1.987, 15.885], [1.946, 9.679, 23.128], [10.82, 9.458, 19.056], [8.947, 0.554, 21.656], [1.799, 1.675, 15.917], [10.38, 7.954, 17.879], [7.076, 9.554, 18.993], [3.697, 3.133, 22.766], [2.924, 8.754, 16.829], [8.918, 4.328, 15.016], [7.588, 8.119, 15.222], [2.051, 3.181, 19.382], [4.259, 7.844, 13.542], [10.447, 2.616, 18.147], [8.548, 2.319, 15.798], [9.041, 6.487, 17.463], [3.739, 0.561, 17.651], [10.591, 6.993, 14.234], [1.757, 6.935, 17.618], [7.157, 1.032, 14.894], [3.679, 5.813, 17.456], [9.155, 8.552, 12.836], [10.88, 10.655, 17.41], [1.749, 6.665, 15.369], [3.542, 5.821, 15.249], [1.623, 10.107, 15.727]]}, "run_times": ["melt and quench of 2 cells with the learned potential PET-MAD, 64 runs (162 atoms): 1,986 to 4,595 s each on 4 vCPUs (AMD EPYC, Intel Xeon).", "r²SCAN relaxation, 125 runs (162 atoms): 136 to 668 s each on 16 vCPUs (AMD EPYC, Intel Xeon).", "HSE06 single point, 4 runs (162 atoms): 524 to 683 s each on 16 vCPUs (AMD EPYC)."]}